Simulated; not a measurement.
{"formula": "Hf3N4", "space_group": "I-43d", "property": "point defect", "of": {"defect": "interstitial H"}, "method": {"name": "r²SCAN supercell at one k-point, searched from several starting structures in PBEsol, corrected for its size, and set against HSE06's band edges", "program": "VASP 6.6.1, with our DFT code for the band edges and the permittivity, and pydefect 0.10.1 for the correction", "known_error": "Hydrogen's levels were 0.07 eV from measured ones on average in eight semiconductors; formation energies were 0.5 eV off for Schottky and Frenkel pairs, nearly all in halides, and a like calculation of neutral oxygen vacancies was 0.8 eV off."}, "notes": ["Charges from +1 to −1 were calculated, in a supercell of 56 atoms whose images lie 9.5 Å apart. There, at one mean-value k-point, away from Γ, VASP relaxed ten defect structures with PBEsol, and then, with r²SCAN, the best at each charge that the defect held. A relaxation stops, often at its first step in the second functional, once it is predicted to gain under 4 meV more in the first or 8 meV in the second, and that gain is counted. One that runs out of steps may have up to 50 meV left. The size correction (after Kumagai and Oba) uses a static permittivity of 41.", "H₂ is taken as no richer than at 1000 K and 1 bar, and all else is at 0 K.", "Only the nearest neighbours are listed, so longer bonds may be left out.", "The remaining notes are on the crystal's structure and ground state.", "The measured crystal that matches it was made under high pressure, and may be only metastable at normal pressure.", "A real form can lie above another if it is made at high pressure or temperature. DFT can also misrank two forms, as r²SCAN puts rutile above anatase, and hcp Co above bcc.", "The gap in r²SCAN is typically 20 to 30% too narrow, by our tests.", "With spin–orbit coupling a gap in r²SCAN is usually too narrow, so it needn't be nearer the real one than the gap without."], "caution": "The crystal's structure or ground state is in some doubt; see the notes after the results.", "values": {"host_band_gap_eV": 1.95, "stable_charges": [1, 0], "transition_levels": [{"charges": "+1/0", "above_valence_band_eV": 1.94, "below_conduction_band_eV": 0.0, "kind": "shallow donor"}], "formation_energy_with_fermi_level_at_valence_band_top_eV": {"+1": 0.88, "0": 2.82, "-1": 5.3}, "formation_energy_with_fermi_level_in_mid_gap_eV": 1.85, "growth_for_these_energies": {"favours_the_defect": "most", "chemical_potentials_from_elements_at_0_K_eV": {"H": -0.71}, "in_equilibrium_with": ["H₂ gas at 1000 K and 1 bar"]}}, "structure": {"cell": {"a": 6.708}, "sites": [["Hf", "12a", 0.375, 0, 0.25], ["N", "16c", 0.0649, 0.0649, 0.0649]], "relaxed_in": "r²SCAN", "starting_structure": "a measured one from the Crystallography Open Database"}, "ground_state": {"method": "r²SCAN", "program": "our DFT code", "energy_above_hull_meV_per_atom": 87, "magnetic_order": "none"}, "notes_on_the_results": {"notes": ["Aligned by the mean electrostatic potential, HSE06's valence-band top lies 0.41 eV below r²SCAN's, and its conduction-band bottom 0.18 eV above r²SCAN's, whose gap is 1.36 eV with the supercell's settings. These values leave out spin–orbit coupling, which narrows the ground state's gap by 0.11 eV. Unless it is said below, a deep level stays put while those edges move, so its depth changes by that edge's shift.", "The level (+1/0) is shallow: no deeper state of its electron was found by a search that began in PBEsol, and a hydrogen-like model with a calculated band mass of 0.43 free-electron masses binds it by under 0.01 eV. No negative state was found to be stable in the gap (though the crossing (+1/−1) lies only 0.27 eV inside the conduction band).", "At a charge of +1, it has 1 N at 1.12 Å.", "At a charge of −1 it or the atoms near it can rearrange, but the best such structure that was found misses being stable by 0.53 eV where it comes nearest: it has 4 Hf at 1.87 to 2.18 Å and 4 N at 1.98 to 2.05 Å.", "The remaining notes are on the crystal's structure and ground state.", "The crystal lies 87 meV per atom above another structure of this formula, one from OQMD in space group C2/m."]}, "run_times": {"this_property": ["Our DFT code, HSE06 single point with band energies (14 atoms, 5×5×5 k-mesh, bands at 1 k-point): 54 s on 16 vCPUs (AMD EPYC).", "Our DFT code, r²SCAN single point with band energies (14 atoms, 5×5×5 k-mesh, bands at 4 k-points): 10 s on 4 vCPUs (AMD EPYC).", "Our DFT code, r²SCAN DFPT Γ-point phonons, permittivity and Born charges with their ground state (14 atoms, 6×6×6 k-mesh, further k-points of its own for the field's response): 65 s on 16 vCPUs (AMD EPYC).", "pydefect, finite-size charge corrections, 10 runs: 2 s each on 4 vCPUs (AMD EPYC), summing to 20 s.", "Its runs, timed or not, include those on the perfect crystal, and any on an element, but not those behind its hull of competing phases."]}}